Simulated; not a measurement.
{"formula": "LaBi3S6", "space_group": "P2_1/m", "property": "effective masses", "method": {"name": "r²SCAN+rVV10 without spin–orbit coupling or phonons, as the bare bands' conductivity masses, averaged over each edge's carriers at 300 K", "program": "The DFT code and BoltzTraP2 26.3.1", "known_error": "Without spin–orbit coupling, masses in compounds of Tl, Pb, Bi, Po or At can be far off, and in our tests on two lead chalcogenides were about four times the measured ones or more."}, "notes": ["A carrier's mass is the harmonic mean over directions.", "The distance to the next band is the least at one k-point, among the states within 0.1 eV of the edge.", "Spin–orbit coupling on its heavy atoms can change the masses markedly.", "Coordinates of k are in the reciprocal axes of the conventional cell.", "The remaining notes are on the crystal's structure and ground state.", "Without spin–orbit coupling, the gap in r²SCAN+rVV10 of a compound of Pb, Bi or Po can be far wider than the real one, as it is in PbTe and Bi₂Te₃.", "With spin–orbit coupling a gap in r²SCAN+rVV10 is usually too narrow, so it needn't be nearer the real one than the gap without."], "values": {"electron_mass_mₑ": 1.0, "electron_masses_by_direction_mₑ": {"along b": 0.61, "normal to the bc plane": 0.98, "along c": 3.7}, "electron_density_of_states_mass_mₑ": 1.6, "effective_density_of_conduction_states_at_300_K_per_cm3": 4.9e+19, "conduction_bottom_at": "zone-boundary point k = (0.5, 0, 0)", "distance_to_the_next_conduction_band_eV": 0.26, "hole_mass_mₑ": 1.3, "hole_masses_by_direction_mₑ": {"at 2° from c": 0.65, "along b": 1.4, "at 2° from the normal to the bc plane": 16}, "hole_density_of_states_mass_mₑ": 1.9, "effective_density_of_valence_states_at_300_K_per_cm3": 6.7e+19, "valence_top_at": "zone-boundary point k = (0, 0, 0.5)", "distance_to_the_next_valence_band_eV": 0.0}, "structure": {"cell": {"a": 11.668, "b": 4.03, "c": 11.524, "beta": 106.64}, "sites": [["La", "2e", 0.1902, 0.25, 0.0418], ["Bi", "2e", 0.3346, 0.25, 0.4365], ["Bi", "2e", 0.5932, 0.25, 0.1546], ["Bi", "2e", 0.9818, 0.25, 0.6888], ["S", "2e", 0.1168, 0.25, 0.4721], ["S", "2e", 0.2521, 0.25, 0.8032], ["S", "2e", 0.5823, 0.25, 0.4063], ["S", "2e", 0.6097, 0.25, 0.9276], ["S", "2e", 0.7804, 0.25, 0.7535], ["S", "2e", 0.9628, 0.25, 0.1131]], "relaxed_in": "r²SCAN+rVV10", "starting_structure": "a calculated one from the Open Quantum Materials Database"}, "ground_state": {"method": "r²SCAN+rVV10", "program": "dft", "energy_above_hull_meV_per_atom": 3, "magnetic_order": "none"}, "run_times": {"this_property": ["r²SCAN+rVV10 single point with band energies, 6 runs (20 atoms, 18 k-points): from 12 s (bands at 30 k-points) to 1.8 min (bands at 320 k-points) on 16 vCPUs (AMD EPYC), summing to 5.9 min.", "BoltzTraP2, band interpolation and Boltzmann transport (20 atoms, 6 bands, 678 irreducible k-points): 13 s on 4 vCPUs (Intel Xeon).", "Together these used 95 vCPU-minutes."]}}